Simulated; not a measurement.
{"formula": "Hf2MnCoIr2Al2", "space_group": "P-4m2", "property": "magnetic ground state among collinear orders", "method": {"name": "r²SCAN", "program": "dft", "known_error": "On metals of V to Ni other than oxides and halides in our tests, it told rightly whether a magnet has a net moment or is an antiferromagnet in 82 of 96, made strong magnets' net moments 14% too large on average, and gave moments to 13 of 22 that have no magnetic order. Its competing phases and elements may have used any of our builds. Put on one zero, their energies agreed within 0.13 meV per atom in nine of ten, but about one magnetic run in fifty ended in another state."}, "notes": ["The moments are spins alone, and a site's is that within a sphere whose radius is about 0.4 of its atom's shortest bond.", "A label such as Ir1 counts that element's sites, in the structure's order.", "The values with spin–orbit coupling rest on a further run, with no atom moved and the spins started along c. All the others leave it out.", "Moments that are too large can reverse the polarisation's sign, as they do in iron.", "r²SCAN puts the magnetic metals Cr, Fe and Co too low in energy beside many of their compounds, so one that has been made can seem unstable, most of all where that element is among its competing phases.", "In our tests r²SCAN made most magnetic metals' net moments too large, a few by over half. A weak moment can be several times too large, and even a large one may not be real."], "caution": "Some of these results are doubtful; see the notes after them.", "values": {"magnetic_order": "ferrimagnetic", "kind_of_order_is_decided_in_this_method": true, "net_moment_μB_per_formula_unit": 1.99, "magnetisation_T": 0.19, "site_moments_μB": {"Hf": -0.04, "Mn": 3.64, "Co": -1.62, "Ir1": 0.08, "Ir2": -0.03}, "spin_polarisation_at_fermi_level_percent": -6, "with_spin_orbit": {"sizes_of_spin_moments_μB": {"Mn": 3.68, "Co": 1.61}, "net_spin_moment_μB_per_formula_unit": 2.11}, "without_it_on_the_same_k_points": {"sizes_of_spin_moments_μB": {"Mn": 3.68, "Co": 1.61}, "net_spin_moment_μB_per_formula_unit": 2.12}, "list_of_orders": [{"order": "the ground state's order (spins opposed in none of the Mn–Mn pairs at 4.42 Å, none of the Co–Co pairs at 4.42 Å and all of the Co–Mn pairs at 4.45 Å)", "energy_meV_per_magnetic_atom": -121}, {"order": "spins opposed in all of the Mn–Mn pairs at 4.42 Å, all of the Co–Co pairs at 4.42 Å and half of the Co–Mn pairs at 4.45 Å", "energy_meV_per_magnetic_atom": -72}, {"order": "spins opposed in all of the Mn–Mn pairs at 4.42 Å, none of the Co–Co pairs at 4.42 Å and half of the Co–Mn pairs at 4.45 Å", "energy_meV_per_magnetic_atom": -55}, {"order": "parallel spins", "energy_meV_per_magnetic_atom": 0}]}, "structure": {"cell": {"a": 4.395, "c": 6.344}, "sites": [["Hf", "2g", 0, 0.5, 0.2568], ["Mn", "1a", 0, 0, 0], ["Co", "1c", 0.5, 0.5, 0.5], ["Ir", "1b", 0.5, 0.5, 0], ["Ir", "1d", 0, 0, 0.5], ["Al", "2g", 0, 0.5, 0.7417]], "relaxed_in": "r²SCAN", "starting_structure": "a calculated one from the Open Quantum Materials Database"}, "ground_state": {"method": "r²SCAN", "program": "dft", "energy_above_hull_meV_per_atom": 34}, "notes_on_the_results": {"notes": ["By their coarse meshes of k-points, the list's energies can be several meV off.", "The polarisation is averaged over about 0.1 eV, and is negative since it favours the minority spin.", "Spins are parallel out to 4.40 Å, and opposed in all of the Co–Mn pairs at 4.44 Å and in none of the Co–Co pairs at 6.22 Å.", "This is the lowest state found from eight collinear starts. The list's distances and energies, per Mn or Co atom, are from rougher runs with fewer k-points, on the structure relaxed from parallel spins. With the two compared states relaxed and with the full k-points, this state lies 121 meV per Mn or Co atom below parallel spins. The list leaves out further states, from −27 up."]}}